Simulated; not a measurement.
{"formula": "ZrCrIn5", "space_group": "P4/mmm", "property": "electric field gradients and quadrupole couplings", "method": {"name": "r²SCAN", "program": "dft", "known_error": "In our tests on 74 crystals, none a known magnet or with a U, 83 quadrupole couplings lay typically 10% from the measured ones, but small ones can be far off, and in four salts with nearly degenerate d orbitals Fe's Mössbauer splittings were mostly 1.6 to 3 times too large."}, "notes": ["The gradients are for atoms at rest. Vzz is the tensor's principal value of largest size. A coupling is the size of eQVzz/h, for the isotope's tabulated quadrupole moment Q (Stone, IAEA, INDC(NDS)-0833, 2021). A site's number counts its element's sites in the structure's order.", "Spin–orbit coupling is left out, which can move the gradients at and beside In. In our tests it moved some heavy elements' by next to nothing, and Bi's in Bi₂Se₃ by over half.", "The gradients are those of the magnetic state, whose order, uneven filling of the orbitals or slight distortion can give a site a gradient or an asymmetry that the structure's symmetry forbids. Where it makes a site's atoms differ, the largest is given. An NQR line leaves out the hyperfine field of that order, which would split it.", "The remaining notes are on the crystal's structure and ground state.", "r²SCAN puts the magnetic metals Cr, Fe and Co too low in energy beside many of their compounds, so one that has been made can seem unstable, most of all where that element is among its competing phases.", "r²SCAN can give a metal moments that are too large, or that the real one lacks, and can choose the wrong order."], "caution": "Some of these results are doubtful; see the notes after them.", "values": {"sites": {"Zr": {"Vzz_1e21_V_per_m2": -1.39, "asymmetry": 0.0, "isotope": "91Zr", "quadrupole_coupling_size_MHz": 5.94, "highest_NQR_line_MHz": 1.78}, "Cr": {"Vzz_1e21_V_per_m2": 0.31, "asymmetry": 0.0, "isotope": "53Cr", "quadrupole_coupling_size_MHz": 1.14, "highest_NQR_line_MHz": 0.568}, "In1": {"Vzz_1e21_V_per_m2": 11.0, "asymmetry": 0.0, "Vzz_axis": "along c", "isotope": "115In", "quadrupole_coupling_size_MHz": 205, "highest_NQR_line_MHz": 34.1}, "In2": {"Vzz_1e21_V_per_m2": 15.5, "asymmetry": 0.48, "Vzz_axis": "at right angles to c", "isotope": "115In", "quadrupole_coupling_size_MHz": 289, "highest_NQR_line_MHz": 47.2}}}, "structure": {"cell": {"a": 4.51, "c": 7.716}, "sites": [["Zr", "1a", 0, 0, 0], ["Cr", "1b", 0, 0, 0.5], ["In", "1c", 0.5, 0.5, 0], ["In", "4i", 0, 0.5, 0.2903]], "relaxed_in": "r²SCAN", "starting_structure": "a guess, made by putting other elements into a known structure and scaling its cell"}, "ground_state": {"method": "r²SCAN", "program": "dft", "energy_above_hull_meV_per_atom": 77, "magnetic_order": "antiferromagnetic"}, "notes_on_the_results": {"notes": ["By Löwdin's projections, In1's p orbital along the axis of Vzz holds 0.60 electrons, and the two across it 0.76 each on average; In2's p orbital along the axis of Vzz holds 0.56 electrons, and the two across it 0.77 each on average. These counts move charge from anions to cations, so they compare only between sites with like neighbours, and to about 0.03 electron. In our tests such counts followed large changes of a gradient, but not always those of about 10%.", "At Zr and Cr, a coarser mesh of k-points may change the gradient by up to a quarter, or by 0.04 × 10²¹ V/m² where it is small."]}, "run_times": {"this_property": ["r²SCAN single point with electric field gradients, 2 runs (14 atoms, spin-polarised): 24 s (588 k-points) and 25 s (288 k-points) on 16 vCPUs (AMD EPYC).", "r²SCAN single point (14 atoms, 288 k-points, spin-polarised): 26 s on 16 vCPUs (AMD EPYC).", "Together these used 20 vCPU-minutes."]}}